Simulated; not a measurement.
{"subject": "Diffusion of one Al adatom on bare Ge(100), with buckled dimers (p(2×2))", "series": ["Adatoms on bare Ge(100), with buckled dimers (p(2×2)), in which the adatom changes", "Al adatoms on bare faces of compounds and semiconductors, in which the substrate changes"], "substrate": "The cell has Ge₅₆H₁₆ and one adatom, in 11.31 × 11.31 Å at 90°, and is 25.2 Å high. The slab was cut from the bulk crystal, with 7 atomic layers and an H-capped back. The lowest 2 layers and their H are held. Its lattice constants are r²SCAN+rVV10's. The p(2×2) buckling stands in for the real face's closely related c(4×2). The clean slab was relaxed in each semilocal method, also from one random shake, after which it distorted by up to 0.13 Å in PBEsol (which lowers the cell by 0.02 eV). Each method keeps its own lowest structure, and the others' began from r²SCAN+rVV10's.", "method": {"r²SCAN+rVV10": "Plane-wave PAW in the DFT code, with a cutoff of 510 eV (the middle of a smooth one), 2 × 2 k-points shifted off Γ, Gaussian smearing of 0.01 eV extrapolated to zero, and a dipole correction. Spin is collinear, with a free moment. Each site and saddle is converged to 0.03 eV/Å on DFT's own forces, and each saddle's DFT curvature along its path is negative or nearly zero, unless a doubt says otherwise. Forces had an SCF tolerance of 1e-6 eV an atom, which is looser than the default. Each energy had the default, and the program's search for lower electronic states.", "rev-vdW-DF2": "Converged in the same way in the same cell, with a cutoff of 510 eV. r²SCAN+rVV10's points didn't give its barriers, so it had a search of its own, from those paths.", "PBEsol": "Converged in the same way in the same cell, with a cutoff of 510 eV. r²SCAN+rVV10's points didn't give its barriers, so it had a search of its own, from those paths.", "HSE06+D3(BJ)": "Single points on r²SCAN+rVV10's structures, at 510 eV, with the search for lower electronic states. D3 has its published weights, under which its coefficients can jump along a path, so the barriers are HSE06's without it. Only each route's highest saddle was repeated.", "search": "The learned potential PET-MAD-S v1.6.0, corrected to this case's 468 r²SCAN+rVV10 points, proposed the structures. From 19 unlike places it found 33 sites and traced 91 paths between sites. Exchange with the surface's atoms isn't covered. Every energy here is DFT's, but which sites a saddle joins, and the stability of each point in other directions, rest on that corrected potential. One more round let routes stop at minima beneath the surface that lie above the lowest site, and gave no clearly lower route on the corrected potential.", "left_out": "The energies have no zero-point or thermal part, and no spin–orbit coupling. The cell is neutral, and the surface has no defects but those named."}, "known_errors": ["Against 87 measured barriers on flat faces, mostly of metals, r²SCAN+rVV10's median error is 26% (0.08 eV), more often too high than too low, which misses our mark of 20%. Between cases that share an adatom or a substrate and differ by over 0.1 eV, it has the right order in 169 of 186 pairs, with a mean error of 47% of the mean difference. The measurements have errors too, and those of different laboratories sometimes differ severalfold. Only 9 of them aren't on metals (Ge(001), Si(001), TiO2(110), graphene), and there the median error is 31% (0.09 eV), or 26% in PBEsol.", "Against 26 measured adsorption energies of metal atoms, nearly all on metals, r²SCAN+rVV10's median error is 26% (0.53 eV; always guessing the measured median gives 15%), and it binds too strongly in 21. That misses our mark of 10%.", "A harder search from other starts, begun on another potential, was made for 19 random cases of this sort (4 slower ones, on the less symmetric faces above all, had not ended, and may do worse). It changed 1 of 18 barriers by over 0.03 eV (+0.12 eV), and 3 more had a value in only one of the searches. Rearranged structures are only met by chance, and it met one over 0.1 eV below the usual search's lowest in 4 of those cases. In one its lowest site was 0.1 eV (3%) lower.", "Thicker or wider slabs of this sort weren't tried with an adatom."], "meanings": "An adsorption energy is from the clean slab and the free atom, and is negative where the atom binds. A barrier for hopping is the highest saddle on the lowest route that was found from the adatom's lowest site to a copy of it, less that site's energy. A structure counts as rearranged, and not as a site, if an atom of the slab has left its place, or if the adatom lies over 2 Å below where it would touch the slab from above (by covalent radii).", "doubts": ["Some of these results are doubtful; see the notes after them."], "energies_eV": {"adsorption energy": {"r²SCAN+rVV10": -3.102, "rev-vdW-DF2": -2.832, "PBEsol": -3.203, "HSE06+D3(BJ)": -2.821}}, "not_found": ["The barrier for hopping in the easiest direction isn't given in rev-vdW-DF2, as rev-vdW-DF2's lowest route runs below the site from which it starts, by 0.15 eV on the corrected potential (though DFT converged no well as deep), so the atom may be trapped on the way. That route's top lies 0.41 eV above the site.", "The barrier for hopping in any other direction isn't given in rev-vdW-DF2, as rev-vdW-DF2's lowest route runs below the site from which it starts, by 0.15 eV on the corrected potential (though DFT converged no well as deep), so the atom may be trapped on the way. That route's top lies 0.40 eV above the site."], "agreement_between_methods": ["The barrier for hopping spans 0.107 eV among these 3 methods, or 21% of their mean size.", "The adsorption energy spans 0.382 eV among these 4 methods, or 13% of their mean size.", "They agree on the sign of each energy that more than one of them gives."], "rates_per_second": {"about": "At 25, 100, 250 and 400 °C, for crossing one copy of that saddle from the site that its barrier counts from, by transition-state theory with no tunnelling or recrossing. Every method takes r²SCAN+rVV10's prefactors, which treat the adatom alone, on a held slab, as a quantum harmonic oscillator. The prefactors haven't been checked against measurements, and an error of 0.1 eV in a barrier changes a rate 49-fold at 25 °C and 5.6-fold at 400 °C.", "hopping, in any other direction": {"prefactor": "2.6e13, 2.5e13, 2.4e13, 2.4e13 (from vibrations of 6.1, 7.3 and 8.5 THz at the site, and 2.9 and 5.7 THz across the saddle)", "r²SCAN+rVV10": "9.7e3, 7.3e5, 1.0e8, 1.6e9", "PBEsol": "9.3e3, 7.0e5, 9.9e7, 1.5e9", "HSE06": "6.2e5, 2.0e7, 1.1e9, 9.9e9", "fastest_over_slowest": "67, 29, 11, 6.4"}}, "sites_and_saddles_in_r²SCAN+rVV10": {"lowest site": {"nearest_neighbours_A": "1 Ge at 2.49, 1 Ge at 2.54, 1 Ge at 2.61, 1 Ge at 2.64", "height_over_the_clean_slab's_outermost_atom_A": 0.45, "most_displaced_atom_of_the_slab": "Ge, by 1.37 Å, with its neighbours 1 Ge at 2.49, 1 Ge at 2.50, 1 Ge at 2.54, 1 Al at 2.61 Å", "adatom's_Bader_charge_e": 1.43, "adatom's_Hirshfeld_moment_muB": 0.0, "cell's_moment_muB": 1.0, "highest_filled_and_lowest_empty_level_at_the_sampled_k_points_from_the_vacuum_eV": {"r²SCAN+rVV10": [-4.65, -4.38], "HSE06+D3(BJ)": [-4.69, -4.2]}, "atoms_around_the_adatom_A": "Al 0.00 0.00 0.00; Ge -2.33 -0.20 -0.83; Ge 0.55 2.34 -0.83; Ge 1.72 -1.62 -1.12; Ge -0.61 0.75 -2.46; Ge 0.98 -0.83 -3.42"}, "saddle of the hop in another direction": {"nearest_neighbours_A": "1 Ge at 2.54, 1 Ge at 2.83", "height_over_the_clean_slab's_outermost_atom_A": 0.39, "most_displaced_atom_of_the_slab": "Ge, by 0.98 Å, with its neighbours 2 Ge at 2.54, 1 Ge at 2.63 Å", "adatom's_Bader_charge_e": 0.76, "adatom's_Hirshfeld_moment_muB": 0.24, "cell's_moment_muB": 1.0, "highest_filled_and_lowest_empty_level_at_the_sampled_k_points_from_the_vacuum_eV": {"r²SCAN+rVV10": [-4.9, -4.45], "HSE06+D3(BJ)": [-4.97, -4.31]}, "adatom's_rough_share_of_the_motion_along_the_path": 0.9, "atoms_around_the_adatom_A": "Al 0.00 0.00 0.00; Ge 0.83 -2.25 -0.83; Ge 1.85 -0.30 -2.12; Ge -2.85 1.52 -0.41; Ge -1.23 2.54 -2.04; Ge 3.47 0.70 -0.45; Ge 0.31 1.15 -3.40; Ge -1.12 -3.23 -2.00"}, "other site 1": {"energy_over_the_lowest_site_eV": 0.116, "nearest_neighbours_A": "1 Ge at 2.49, 1 Ge at 2.56, 1 Ge at 2.59, 1 Ge at 2.62", "height_over_the_clean_slab's_outermost_atom_A": 0.4, "most_displaced_atom_of_the_slab": "Ge, by 1.31 Å, with its neighbours 1 Ge at 2.46, 1 Ge at 2.55, 1 Ge at 2.56, 1 Al at 2.59 Å", "adatom's_Bader_charge_e": 1.45, "adatom's_Hirshfeld_moment_muB": 0.01, "cell's_moment_muB": 1.0, "highest_filled_and_lowest_empty_level_at_the_sampled_k_points_from_the_vacuum_eV": {"r²SCAN+rVV10": [-4.81, -4.32]}, "atoms_around_the_adatom_A": "Al 0.00 0.00 0.00; Ge -2.37 -0.11 -0.76; Ge 0.44 2.43 -0.71; Ge 1.57 -1.74 -1.09; Ge -0.65 0.83 -2.40; Ge 0.92 -0.77 -3.36"}, "other site 2": {"energy_over_the_lowest_site_eV": 0.121, "nearest_neighbours_A": "1 Ge at 2.49, 1 Ge at 2.56, 1 Ge at 2.59, 1 Ge at 2.63", "height_over_the_clean_slab's_outermost_atom_A": 0.4, "most_displaced_atom_of_the_slab": "Ge, by 1.38 Å, with its neighbours 1 Ge at 2.46, 1 Ge at 2.55, 1 Ge at 2.56, 1 Al at 2.59 Å", "adatom's_Bader_charge_e": 1.45, "adatom's_Hirshfeld_moment_muB": 0.01, "cell's_moment_muB": 1.0, "highest_filled_and_lowest_empty_level_at_the_sampled_k_points_from_the_vacuum_eV": {"r²SCAN+rVV10": [-4.81, -4.33]}, "atoms_around_the_adatom_A": "Al 0.00 0.00 0.00; Ge 0.11 2.37 -0.76; Ge -2.42 -0.45 -0.71; Ge 1.74 -1.58 -1.09; Ge -0.83 0.64 -2.41; Ge 0.78 -0.93 -3.36"}}, "in_the_other_searches": {"rev-vdW-DF2": {"lowest site": {"nearest_neighbours_A": "1 Ge at 2.51, 1 Ge at 2.56, 1 Ge at 2.63, 1 Ge at 2.71", "size_of_the_adatom's_moment_muB": 0.0}, "saddle of the easiest hop": {"nearest_neighbours_A": "1 Ge at 2.58, 1 Ge at 2.88", "size_of_the_adatom's_moment_muB": 0.2}}, "PBEsol": {"lowest site": {"nearest_neighbours_A": "1 Ge at 2.49, 1 Ge at 2.54, 1 Ge at 2.61, 1 Ge at 2.66", "size_of_the_adatom's_moment_muB": 0.0}, "saddle of the easiest hop": {"nearest_neighbours_A": "1 Ge at 2.59, 1 Ge at 2.76", "size_of_the_adatom's_moment_muB": 0.19}}}, "clean_surface": {"band_edges_on_a_Γ_centred_2x2_mesh_from_the_vacuum_eV": {"r²SCAN+rVV10": [-4.95, -4.65], "HSE06+D3(BJ)": [-5.05, -4.41]}, "the_same_at_the_k_points_of_the_adatom's_runs,_which_can_miss_the_edges": {"r²SCAN+rVV10": [-5.0, -4.58], "HSE06+D3(BJ)": [-5.1, -4.34]}}, "free_atom": {"moment_muB": {"r²SCAN+rVV10": 1.0, "rev-vdW-DF2": 1.0, "PBEsol": 1.0, "HSE06+D3(BJ)": 1.0}}, "notes_on_the_results": {"doubts": ["The search in r²SCAN+rVV10, rev-vdW-DF2 and PBEsol ended with a site or path that DFT hadn't converged and that might change a barrier.", "The search in rev-vdW-DF2 and PBEsol stopped at its limit of paths or time, with rival routes untraced, so a barrier may be too high, and the direction that is called the easiest is only the easiest that was found.", "r²SCAN+rVV10 converged on a lower saddle than the one given, which the search's last paths don't include, so it may have missed a lower route.", "On the corrected potential, an endless route that avoids the lowest site has its top above that site by only 0.43 eV in r²SCAN+rVV10. So diffusion over long distances may need less than the barrier here, which includes leaving that site.", "At the saddle of the hop in another direction an atom far from the adatom has moved by 0.9 Å, so its energy probably depends on the cell's size."]}, "run_times": ["r²SCAN+rVV10 relaxation of a clean slab (72 atoms): 146 s on 16 vCPUs (AMD EPYC).", "search for sites and paths on the learned potential PET-MAD-S v1.6.0 (73 atoms): 438 s on 8 vCPUs (AMD EPYC).", "r²SCAN+rVV10 single points that steer the search in the DFT code, 58 runs (73 atoms): 66 to 432 s each on 16 vCPUs (AMD EPYC, AMD EPYC 9755, Intel Xeon, Intel Xeon 6975P-C).", "search for sites and paths on the learned potential PET-MAD-S v1.6.0, corrected to the DFT points so far (73 atoms): 2,720 s on 8 vCPUs (AMD EPYC).", "search for sites and paths on the learned potential PET-MAD-S v1.6.0, corrected to the DFT points so far, 36 runs (73 atoms): 1,449 to 9,039 s each on 16 vCPUs (AMD EPYC, Intel Xeon).", "r²SCAN+rVV10 points that settle a minimum, and its search for lower states, in the DFT code, 6 runs (73 atoms): 394 to 1,820 s each on 16 vCPUs (AMD EPYC, Intel Xeon).", "r²SCAN+rVV10 points that settle a saddle, and its search for lower states, in the DFT code, 17 runs (73 atoms): 380 to 4,016 s each on 16 vCPUs (AMD EPYC, Intel Xeon).", "r²SCAN+rVV10 single points that steer the search in the DFT code, 31 runs (73 atoms): 10 to 24 s each on one H100.", "r²SCAN+rVV10 points that settle a saddle, and its search for lower states, in the DFT code, 17 runs (73 atoms): 43 to 146 s each on one H100.", "r²SCAN+rVV10 points that settle a minimum, and its search for lower states, in the DFT code, 3 runs (73 atoms): 37 to 85 s each on one H100.", "r²SCAN+rVV10 single point of a clean slab, with the search for lower states, in the DFT code (72 atoms): 133 s on 16 vCPUs (AMD EPYC).", "r²SCAN+rVV10 states of a free atom in the DFT code (1 atoms): 249 s on 8 vCPUs (AMD EPYC).", "r²SCAN+rVV10 single point of a clean slab, for its band edges, in the DFT code (72 atoms): 8 s on one H100.", "r²SCAN+rVV10 single points for the adatom's vibrations in the DFT code, 2 runs (73 atoms): 32 to 34 s each on one H100.", "rev-vdW-DF2 relaxation of a clean slab, 2 runs (72 atoms): 37 to 147 s each on 16 vCPUs (AMD EPYC).", "rev-vdW-DF2 single point of a clean slab, with the search for lower states, in the DFT code (72 atoms): 95 s on 16 vCPUs (AMD EPYC).", "rev-vdW-DF2 states of a free atom in the DFT code (1 atoms): 164 s on 8 vCPUs (AMD EPYC).", "rev-vdW-DF2 points that settle a saddle, and its search for lower states, in the DFT code, 22 runs (73 atoms): 32 to 129 s each on one H100.", "rev-vdW-DF2 points that settle a minimum, and its search for lower states, in the DFT code, 8 runs (73 atoms): 34 to 81 s each on one H100.", "rev-vdW-DF2 single points that steer the search in the DFT code, 91 runs (73 atoms): 11 to 34 s each on one H100.", "PBEsol relaxation of a clean slab, 2 runs (72 atoms): 24 to 127 s each on 16 vCPUs (AMD EPYC).", "PBEsol single point of a clean slab, with the search for lower states, in the DFT code (72 atoms): 81 s on 16 vCPUs (AMD EPYC).", "PBEsol states of a free atom in the DFT code (1 atoms): 78 s on 8 vCPUs (AMD EPYC).", "PBEsol points that settle a saddle, and its search for lower states, in the DFT code, 30 runs (73 atoms): 33 to 119 s each on one H100.", "PBEsol points that settle a minimum, and its search for lower states, in the DFT code, 7 runs (73 atoms): 31 to 69 s each on one H100.", "PBEsol single points that steer the search in the DFT code, 101 runs (73 atoms): 8 to 37 s each on one H100.", "HSE06+D3(BJ) single point of a clean slab, with the search for lower states, in the DFT code (72 atoms): 41 s on one H200.", "HSE06+D3(BJ) states of a free atom in the DFT code (1 atoms): 80 s on 8 vCPUs (AMD EPYC).", "HSE06+D3(BJ) single point of a clean slab, for its band edges, in the DFT code (72 atoms): 12 s on one H200.", "HSE06+D3(BJ) single points, with the search for lower states, in the DFT code (73 atoms): 144 s on one H100."]}